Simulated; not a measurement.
{"formula": "Mg2CoO4", "space_group": "Fd-3m", "property": "band gap", "method": {"name": "HSE06, without phonons or spin–orbit coupling", "program": "dft", "known_error": "In our tests on 44 magnetic insulators of 3d metals, HSE06 missed the measured gap, mostly an edge of absorption, by 0.7 eV on average, and was usually too wide."}, "notes": ["Whether the gap is direct is judged in the zone of the magnetic cell, which is twice as large as the crystal's primitive cell and folds its bands.", "Excitations within a partly filled d shell can absorb light far below this gap.", "The remaining notes are on the crystal's structure and ground state.", "r²SCAN+U can choose the wrong magnetic order, or give one to a crystal that really has none."], "structure": {"origin_choice": 2, "cell": {"a": 8.315}, "sites": [["Mg", "16c", 0, 0, 0], ["Co", "8b", 0.375, 0.375, 0.375], ["O", "32e", 0.2488, 0.2488, 0.2488]], "relaxed_in": "r²SCAN+U (U = 2.3 eV on Co)", "starting_structure": "a calculated one from the Open Quantum Materials Database"}, "values": {"band_gap_eV": 2.58, "gap_type": "direct", "least_direct_gap_eV": 2.58, "sizes_of_the_largest_moments_within_atomic_spheres_μB": {"Co": 3.16, "O": 0.33}}, "ground_state": {"method": "r²SCAN+U", "program": "dft", "energy_above_hull_meV_per_atom": 138, "band_gap_eV": 1.38, "magnetic_order": "antiferromagnetic"}, "run_times": {"this_property": ["HSE06 single point (28 atoms, 32 k-points, spin-polarised): 42 s on 16 vCPUs (AMD EPYC)."]}}